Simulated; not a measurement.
{"formula": "Sm3Os2O10", "space_group": "P-1", "property": "electric field gradients and quadrupole couplings", "method": {"name": "r²SCAN", "program": "our DFT code", "known_error": "These runs use our DFT code's usual PAW data, as the ground state did."}, "notes": ["The gradients are for atoms at rest. Vzz is the tensor's principal value of largest size. A coupling is the size of eQVzz/h, for the isotope's tabulated quadrupole moment Q (Stone, IAEA, INDC(NDS)-0833, 2021). A site's number counts its element's sites in the structure's order.", "Spin–orbit coupling is left out, which can move the gradients at and beside Os. In our tests it moved some heavy elements' by next to nothing, and Bi's in Bi₂Se₃ by over half.", "We haven't compared a gradient at Os with measurement, so the known error doesn't cover it.", "The gradients are those of the magnetic state, whose order, uneven filling of the orbitals or slight distortion can give a site a gradient or an asymmetry that the structure's symmetry forbids. Where it makes a site's atoms differ, the largest is given. An NQR line leaves out the hyperfine field of that order, which would split it.", "In our tests on five metals of lanthanides with 4f in the core, each relaxed in both codes, our DFT code's and VASP's gradients at atoms other than the lanthanide and Pt differed by up to a quarter, and small ones and their asymmetries by more.", "The gradient at Os depends on how its open d shell is filled, which spin–orbit coupling, left out here, can change. In our tests on four salts of Fe with nearly degenerate d orbitals, the splittings were mostly 1.6 to 3 times too large.", "Any hyperfine field from the 4f moments of Sm is left out.", "The remaining notes are on the crystal's structure and ground state.", "Sm is calculated as trivalent, with its 4f electrons held in the core, so their moment and levels are left out. Its PAW file is pslibrary's, regenerated with an added f projector that was set by agreement with VASP.", "Without a U, r²SCAN can turn an insulating oxide or halide with moments into a metal.", "The ground state's values with spin–orbit coupling are our DFT code's without it, plus the changes that VASP finds in r²SCAN, since our DFT code can't add it with our PAW files that hold 4f electrons in the core.", "The magnetic orders were compared without spin–orbit coupling, which is strong on Os, and can change which is lowest.", "r²SCAN can give a metal moments that are too large, or that the real one lacks, and can choose the wrong order."], "caution": "Some of these results are doubtful; see the notes after them.", "structure": {"cell": {"a": 5.406, "b": 5.427, "c": 7.019, "alpha": 72.38, "beta": 71.71, "gamma": 89.49}, "sites": [["Sm", "1a", 0, 0, 0], ["Sm", "2i", 0.258, 0.7497, 0.5132], ["Os", "2i", 0.3636, 0.3677, 0.1746], ["O", "2i", 0.0837, 0.5748, 0.1914], ["O", "2i", 0.1063, 0.0699, 0.2841], ["O", "2i", 0.3116, 0.3454, 0.4668], ["O", "2i", 0.3801, 0.8691, 0.7733], ["O", "2i", 0.385, 0.3209, 0.9032]], "relaxed_in": "r²SCAN", "starting_structure": "a guess, made by putting other elements into another crystal's structure, and relaxing or resizing it with learned potentials"}, "values": {"sites": {"Sm1": {"Vzz_1e21_V_per_m2": null}, "Sm2": {"Vzz_1e21_V_per_m2": null}, "Os": {"Vzz_1e21_V_per_m2": -17.4, "asymmetry": 0.8, "Vzz_axis": "towards a neighbouring O", "isotope": "189Os", "quadrupole_coupling_size_MHz": 361, "highest_NQR_line_MHz": 199}, "O1": {"Vzz_1e21_V_per_m2": 3.96, "asymmetry": 0.78, "isotope": "17O", "quadrupole_coupling_size_MHz": 2.45, "highest_NQR_line_MHz": 0.673}, "O2": {"Vzz_1e21_V_per_m2": 7.55, "asymmetry": 0.29, "isotope": "17O", "quadrupole_coupling_size_MHz": 4.67, "highest_NQR_line_MHz": 1.38}, "O3": {"Vzz_1e21_V_per_m2": 7.64, "asymmetry": 0.17, "isotope": "17O", "quadrupole_coupling_size_MHz": 4.73, "highest_NQR_line_MHz": 1.41}, "O4": {"Vzz_1e21_V_per_m2": 3.8, "asymmetry": 0.32, "isotope": "17O", "quadrupole_coupling_size_MHz": 2.36, "highest_NQR_line_MHz": 0.693}, "O5": {"Vzz_1e21_V_per_m2": -7.18, "asymmetry": 0.2, "isotope": "17O", "quadrupole_coupling_size_MHz": 4.44, "highest_NQR_line_MHz": 1.32}}}, "ground_state": {"method": "r²SCAN", "program": "our DFT code", "energy_above_hull_meV_per_atom": 3, "magnetic_order_without_4f_moments": "antiferromagnetic", "kind_of_order_is_decided_in_this_method": false}, "notes_on_the_results": {"notes": ["In 10²¹ V/m², Vzz comes out as +13.7 (asymmetry 0.36) at Sm1 and −19.1 (asymmetry 0.23) at Sm2. That isn't given as a value, since the 4f electrons are frozen as a round shell, which leaves out their own gradient.", "By Löwdin's projections in our DFT code, Os's d orbitals hold 5.73 electrons, and dxy + dx²−y² − (dxz + dyz)/2 − dz² is +0.03, with z along the axis of Vzz. These counts move charge from anions to cations, so they compare only between sites with like neighbours, and to about 0.03 electron. A positive imbalance makes Vzz more positive, but uneven p orbitals, which aren't counted, often outweigh it.", "At O1, O2, O3, O4 and O5, a coarser mesh of k-points may change the gradient by up to a quarter, or by 0.04 × 10²¹ V/m² where it is small.", "Where the asymmetry is near 1, Vzz's sign and axis say little.", "The remaining notes are on the crystal's structure and ground state.", "The crystal's relaxation began in space group C2/m with 15 atoms in the primitive cell, and didn't keep that symmetry.", "The magnetic order is undecided, since the lowest states are too close to rank with confidence.", "The pattern of the opposed spins is in doubt, since the order that was lowest in rougher runs seems to lack a change of structure by which the ground state gained.", "Against the structure on which the magnetic orders were first compared, the lowest one's relaxation strains the crystal by up to 2.4% and shifts atoms by up to 0.34 Å."]}, "run_times": {"this_property": ["Our DFT code, r²SCAN single point with electric field gradients (30 atoms, 280 k-points, spin-polarised): 2.7 min on 16 vCPUs (Intel Xeon).", "Our DFT code, r²SCAN single point with electric field gradients on a coarser k-mesh as a check (30 atoms, 160 k-points, spin-polarised): 4.2 min on 16 vCPUs (Intel Xeon).", "Our DFT code, r²SCAN single point (30 atoms, 288 k-points, spin-polarised): 2.4 min on 16 vCPUs (AMD EPYC).", "Together these used 2.5 vCPU-hours."]}}